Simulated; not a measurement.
{"formula": "CaAgSeI", "space_group": "R-3m", "property": "Bader charges", "method": {"name": "r²SCAN+rVV10, with Bader's analysis of the density", "program": "our DFT code", "known_error": "In our tests on over 100 crystals, our DFT code's and VASP's mean charges of an element differed by 0.01 e in the median, and by about 0.3 e at most, in perchlorates, where our DFT code's match a calculation with all the electrons."}, "notes": ["A Bader charge is not an oxidation state: in a salt it's usually smaller, and in an alloy it also counts how the atoms share the space.", "Our own script averages the atoms' charges, and gives any maximum of the density on a bond between two like atoms of a non-metal or metalloid to those atoms.", "The values leave out spin–orbit coupling.", "The remaining notes are on the crystal's structure and ground state.", "r²SCAN+rVV10 puts Cu's and Ag's filled d levels too high, so such a compound's gap is typically 0.6 to 1.1 eV too narrow, and can close."], "structure": {"cell": {"a": 4.351, "c": 42.385}, "sites": [["Ag", "6c", 0, 0, 0.1855], ["Ca", "6c", 0, 0, 0.4175], ["Se", "6c", 0, 0, 0.1212], ["I", "6c", 0, 0, 0.2924]], "relaxed_in": "r²SCAN+rVV10", "starting_structure": "a calculated one from the Alexandria database"}, "values": {"mean_charges_e": {"Ag": 0.29, "Ca": 1.5, "Se": -1.04, "I": -0.75}, "mean_basin_volumes_Å3": {"Ag": 20.9, "Ca": 14.0, "Se": 30.1, "I": 50.4}}, "ground_state": {"method": "r²SCAN+rVV10", "program": "our DFT code", "energy_above_hull_meV_per_atom": 20, "magnetic_order": "none"}, "run_times": {"this_property": ["Our DFT code, r²SCAN+rVV10 single point with Bader charges (8 atoms, 196 k-points): 30 s on 4 vCPUs (Intel Xeon)."]}}